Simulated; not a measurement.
{"series": "Sr on C's site in diamond, at each charge, as a scatterer of heat", "what_changes": "the charge", "about": "These values are gathered from the members' own records, and the series may have further members that aren't given here. A pair of members is compared in the methods that have both. The methods disagree on it if two put it in opposite orders, each by more than any stated margin, and it's otherwise too close to tell if one is within that margin. Signs are counted likewise. A percentage is null where the mean size is within the margin. Agreement between methods doesn't show that they're right.", "quantities": [{"quantity": "the thermal resistivity that 1e20 defects per cm³ add at 300 K, in m K/kW", "methods_and_checks": ["Each value is from VASP's force constants in that method, our T-matrix for one defect, and phono3py's Boltzmann equation, with our own sum over the three lowest branches. HSE06 and PBEsol take part of their force constants from r²SCAN, so the three aren't independent. Scattering by free carriers is left out, and for dopants that give them the measured added resistivity is typically four times r²SCAN's. For other impurities r²SCAN's is typically off by a factor of 1.6, either way. Both missed our pass mark of 1.5. Defects nearly always lower the conductivity, so the tally of signs says little here."], "members": [{"member": "a charge of +1", "r²SCAN": 2.12, "HSE06": 1.89}, {"member": "a charge of −1", "r²SCAN": 2.24}]}, {"quantity": "the fall in the conductivity, as a mean over directions, at 300 K with 1e20 defects per cm³, in per cent", "methods_and_checks": ["Each value is from VASP's force constants in that method, our T-matrix for one defect, and phono3py's Boltzmann equation, with our own sum over the three lowest branches. HSE06 and PBEsol take part of their force constants from r²SCAN, so the three aren't independent. Scattering by free carriers is left out, and for dopants that give them the measured added resistivity is typically four times r²SCAN's. For other impurities r²SCAN's is typically off by a factor of 1.6, either way. Both missed our pass mark of 1.5. Defects nearly always lower the conductivity, so the tally of signs says little here."], "members": [{"member": "a charge of +1", "r²SCAN": 82.7, "HSE06": 82.6}, {"member": "a charge of −1", "r²SCAN": 83.5}]}, {"quantity": "the guest's mean stiffness against being moved alone, as a change in per cent from that of the atom that it replaces", "methods_and_checks": ["Each value is from VASP's force constants in that method, our T-matrix for one defect, and phono3py's Boltzmann equation, with our own sum over the three lowest branches. HSE06 and PBEsol take part of their force constants from r²SCAN, so the three aren't independent. Scattering by free carriers is left out, and for dopants that give them the measured added resistivity is typically four times r²SCAN's. For other impurities r²SCAN's is typically off by a factor of 1.6, either way. Both missed our pass mark of 1.5."], "members": [{"member": "a charge of +1", "r²SCAN": -33.0, "HSE06": -36.0}, {"member": "a charge of −1", "r²SCAN": -28.0}]}]}